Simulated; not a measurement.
{"formula": "CsZnSbTe3", "space_group": "Cmcm", "property": "plasma frequency and Fermi velocity", "method": {"name": "r²SCAN+rVV10", "program": "The DFT code and BoltzTraP2 26.3.1", "known_error": "In our tests on 28 metals, its plasma frequencies missed the measured ones by 13% in the median and were mostly too high, most of all in the magnets Fe and FeSn, at 1.7 and 2.6 times the measured."}, "notes": ["BoltzTraP2 interpolated the bands from 1615 irreducible k-points. The sums over the Fermi surface are at 300 K, without spin–orbit coupling. The plasma frequency is Drude's, unscreened. All electrons are taken to have one mean free path λ, which isn't calculated. Correlations that make electrons heavier are left out."], "caution": "Some of these results are doubtful; see the notes after them.", "structure": {"cell": {"a": 4.399, "b": 16.523, "c": 11.623}, "sites": [["Cs", "4c", 0, 0.2587, 0.25], ["Zn", "4c", 0, 0.5473, 0.25], ["Sb", "4a", 0, 0, 0], ["Te", "4c", 0, 0.9495, 0.25], ["Te", "8f", 0, 0.375, 0.5511]], "relaxed_in": "r²SCAN+rVV10", "starting_structure": "a calculated one, made by putting other elements into a structure from the Materials Project or the Crystallography Open Database and relaxing it with the learned potential PET-OMat"}, "values": {"plasma_frequency_eV": 0.58, "rms_fermi_velocity_1e5_m_per_s": 4.31, "resistivity_times_mean_free_path_1e-16_ohm_m2": 716, "lowest_plasma_frequency_eV": 0.15, "highest_plasma_frequency_eV": 0.95, "resistivity_times_mean_free_path_along_best_axis_1e-16_ohm_m2": 284, "resistivity_times_mean_free_path_along_worst_axis_1e-16_ohm_m2": null}, "ground_state": {"method": "r²SCAN+rVV10", "program": "dft", "energy_above_hull_meV_per_atom": 0, "magnetic_order": "none"}, "notes_on_the_results": {"notes": ["The plasma frequency is 0.95 eV along c, 0.27 along a and 0.15 along b, with a root mean square of 0.58. On their own k-mesh, these sums have 0.024 states per eV and atom at the Fermi level.", "The resistivity times λ is 284 × 10⁻¹⁶ Ω m² along c, 2000 along a and 6000 along b, with a harmonic mean of 716. A product of over 999 isn't given as a value, since it is only rough, and the k-mesh's noise can make it far too low.", "A plasma frequency under 0.2 eV may be mostly the k-mesh's noise.", "In this method it has few carriers, whose number rests on a slight overlap of the bands, so these figures are only rough.", "The remaining notes are on the crystal's structure and ground state.", "The ground state's bands, in r²SCAN+rVV10, touch or overlap only slightly, and that functional can close a real gap."]}, "run_times": {"this_property": ["r²SCAN+rVV10 single point with band energies, 9 runs (12 atoms, 120 k-points): from 9 s (bands at 48 k-points) to 61 s (bands at 1,615 k-points) on 16 vCPUs, summing to 4.2 min.", "BoltzTraP2, band interpolation and Boltzmann transport, 5 runs (12 atoms, 3 bands): from 2 s (48 irreducible k-points) to 13 s (1,615 irreducible k-points) on 4 vCPUs (Intel Xeon), summing to 26 s.", "Together these used 69 vCPU-minutes."]}}